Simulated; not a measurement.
{"formula": "Pd2Te2Se", "space_group": "P2_1/m", "property": "optical response and colour of a metal", "method": {"name": "r²SCAN", "program": "dft", "known_error": "In our tests on 21 metals, its reflectance near 633 nm missed the measured one by 4 percentage points in the median, but by 19 to 28 in copper, TiN and AuAl₂, and in an earlier test by 38 in VN."}, "notes": ["The spectrum is that of independent particles, without local fields or spin–orbit coupling. The free electrons' damping isn't calculated, but taken as 0.1 eV. The transitions between bands are smeared by 0.1 eV, and their lifetimes, which would smooth peaks and dips, are left out.", "A reflectance is a flat surface's at normal incidence, and the colour is that of its mirror reflection in daylight. They and ε are means over polarisations. The film is free-standing and has that mean ε, and the sunlight is AM1.5G. The sphere is far smaller than the wavelength, and a value for a range is a mean over photon energy.", "The lowest plasmon is taken as the first energy at which ε₁ rises through zero with an ε₂ under 2, or under 5 if that zero is sharp. The strongest peak of energy loss can lie far higher. Over 8 eV ε₁ often grazes zero, so the plasmon can be many eV wide, and another zero could have counted. Its energy hasn't been tested against measurement."], "structure": {"cell": {"a": 5.737, "b": 3.855, "c": 10.356, "beta": 92.65}, "sites": [["Pd", "2e", 0.001, 0.25, 0.1687], ["Pd", "2e", 0.7521, 0.25, 0.4146], ["Te", "2e", 0.2566, 0.25, 0.4097], ["Te", "2e", 0.7526, 0.25, 0.9367], ["Se", "2e", 0.2805, 0.25, 0.7544]], "relaxed_in": "r²SCAN", "starting_structure": "a calculated one from the Alexandria database"}, "values": {"unscreened_plasma_energy_of_free_electrons_eV": 4.0, "least_unscreened_plasma_energy_over_polarisations_eV": 3.55, "polarisation_of_plasmon_and_onset": "in the direction in which the crystal conducts best", "lowest_plasmon_eV": 17.55, "interband_onset_eV": null, "reflectance_percent": {"450 nm": 60, "550 nm": 65, "633 nm": 65, "650 nm": 66}, "permittivity_at_633_nm": {"ε1": -10, "ε2": 19}, "interband_ε2": {"0.5 eV": 95, "0.75 eV": 64, "1 eV": 41, "1.25 eV": 31, "1.5 eV": 26, "2 eV": 18, "3 eV": 8.0, "5 eV": 4.5}, "plasmonic_quality_−ε1/ε2_at_633_nm": 0.55, "colour_CIELAB": {"L*": 84, "a*": 0, "b*": 5, "C*": 5}, "sunlight_absorbed_by_an_opaque_piece_percent": 33, "daylight_through_a_10_nm_film_percent": 27, "width_of_hyperbolic_range_eV": 0.0, "absorption_of_a_small_sphere_in_water_um2_per_um3": {"400 to 700 nm": 21, "700 to 1350 nm": 4.4}, "mean_interband_ε2_from_800_to_2500_nm": 48}, "ground_state": {"method": "r²SCAN", "program": "dft", "energy_above_hull_meV_per_atom": 50, "magnetic_order": "none"}, "notes_on_the_results": {"notes": ["The free electrons' plasma energy is 4.00 eV (4.4 nearly perpendicular to the bc plane, 4.0 along b and 3.5 at 7° from c). The plasmon is given for light polarised in the direction in which the crystal conducts best. That polarisation's ε₁ first rises through zero at 6.49 eV, but with an ε₂ of 3.0 that is too damped to count as a plasmon. With such a loss a zero counts only if its width is under a fifth of its energy, and this one's width is 2.59 eV. The lowest zero that is sharp, or has little loss, is the plasmon at 17.55 eV.", "For light polarised in the direction in which the crystal conducts best, the ε₂ of the transitions between bands is already over 1 at 0.3 eV, the lowest energy that is looked at, so no onset is given. A clear window, in which it stays under 1 just above the plasmon, is looked for only where the plasmon lies under 5 eV.", "At 633 nm, by axis, ε is −16 + 21i at 43° from c, −9.7 + 16i at 41° from a and −5.8 + 20i along b. Depending on the polarisation, the reflectance runs from 60 to 71%, a contrast of 11 points.", "The absorption of a small sphere of it in water has no strong, clear peak between 0.5 and 5 eV, but rises to 75 μm² per μm³ by 5 eV. The sphere's plasmon needs ε₁ near −3.5 and a small ε₂.", "From 4.93 eV to 7.85 eV, ε₁ is negative for one polarisation and positive for another. But to count as hyperbolic it has to be larger in size than ε₂ in both, and no such range is 0.05 eV wide. Within that stretch it comes nearest at 5.76 eV, where ε is −1.1 + 3.9i nearly perpendicular to the bc plane and 2.0 + 4.9i along b."]}, "run_times": {"this_property": ["r²SCAN single point with independent-particle optics (10 atoms, 288 k-points, 144-point k-mesh for the optics, 171 bands, k·p interpolation between the k-points): 59 s on 16 vCPUs (AMD EPYC)."]}}